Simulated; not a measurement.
{"formula": "Cu2ZnSnS4", "space_group": "Pmn2_1", "property": "point defect", "of": {"defect": "Cu on Zn's site"}, "method": {"name": "r²SCAN supercell at one k-point, searched from several starting structures in PBEsol, corrected for its size, and set against HSE06's band edges", "program": "VASP 6.6.1, with our DFT code for the band edges and the permittivity, and pydefect 0.10.1 for the correction", "known_error": "This sort of defect wasn't checked systematically, but donors' levels deeper than 0.1 eV were 0.4 eV from measured ones on average, and anion vacancies' 0.6 eV; formation energies were 0.5 eV off for Schottky and Frenkel pairs, nearly all in halides, and a like calculation of neutral oxygen vacancies was 0.8 eV off."}, "notes": ["Charges from +3 to −3 were calculated, in a supercell of 64 atoms whose images lie 11.9 Å apart. There, at one mean-value k-point, away from Γ, VASP relaxed 19 defect structures with PBEsol, and then, with r²SCAN, the best at each charge that the defect held. A relaxation stops, often at its first step in the second functional, once it is predicted to gain under 4 meV more in the first or 8 meV in the second, and that gain is counted. One that runs out of steps may have up to 50 meV left. The size correction (after Kumagai and Oba) uses a static permittivity of 9.9 to 11.2 by axis, from our DFT code's perturbation theory with r²SCAN. That functional gives this crystal a direct gap of only 0.39 eV, so the permittivity is a rough one, from a coarse k-mesh that avoids the points of high symmetry.", "Where Cu has a partly filled d or f shell, its levels are less sure, since r²SCAN misplaces such a shell.", "The remaining notes are on the crystal's structure and ground state.", "A real form can lie above another if it is made at high pressure or temperature. DFT can also misrank two forms, as r²SCAN puts rutile above anatase, and hcp Co above bcc.", "r²SCAN puts Cu's and Ag's filled d levels too high, so such a compound's gap is typically 0.6 to 1.1 eV too narrow, and can close."], "caution": "Some of these results are doubtful; see the notes after them.", "structure": {"cell": {"a": 7.607, "b": 6.615, "c": 6.304}, "sites": [["Cu", "4b", 0.2508, 0.1683, 0], ["Zn", "2a", 0, 0.3341, 0.4953], ["Sn", "2a", 0, 0.664, 0.9957], ["S", "2a", 0, 0.3177, 0.867], ["S", "2a", 0, 0.671, 0.383], ["S", "4b", 0.2432, 0.1554, 0.3628]], "relaxed_in": "r²SCAN", "starting_structure": "a calculated one from the Materials Project"}, "values": {"host_band_gap_eV": 1.22, "stable_charges": [0, -1], "transition_levels": [{"charges": "0/-1", "above_valence_band_eV": 0.11, "below_conduction_band_eV": 1.11, "kind": "probably a shallow acceptor"}], "formation_energy_with_fermi_level_at_valence_band_top_eV": {"0": 0.67, "-1": 0.78}, "formation_energy_with_fermi_level_in_mid_gap_eV": 0.17, "growth_for_these_energies": {"favours_the_defect": "most", "chemical_potentials_from_elements_at_0_K_eV": {"Cu": 0.0, "Zn": -1.13}, "in_equilibrium_with": ["the phases into which the crystal would decompose, in its place", "solid Cu₃SnS₄ from Alexandria"]}, "unpaired_electrons": {"0": 1, "-1": 0}}, "ground_state": {"method": "r²SCAN", "program": "our DFT code", "energy_above_hull_meV_per_atom": 10, "magnetic_order": "none"}, "notes_on_the_results": {"notes": ["Aligned by the mean electrostatic potential, HSE06's valence-band top lies 0.68 eV below r²SCAN's, and its conduction-band bottom 0.13 eV above r²SCAN's, whose gap is 0.41 eV with the supercell's settings. These values leave out spin–orbit coupling, which hardly changes the ground state's gap. Unless it is said below, a deep level stays put while those edges move, so its depth changes by that edge's shift.", "At a charge of 0 the hole has a wide orbital made of the band's own states, so that hole's energy is counted from the valence-band top, and moves with it from r²SCAN to HSE06.", "At a charge of −1, it has 4 S at 2.29 Å, where Zn had 4 S at 2.35 Å. At a charge of 0, with one unpaired electron and 34% of the atoms' spin on seven Cu, it has 4 S at 2.29 Å, where Zn had 4 S at 2.35 Å.", "These energies put the crystal 10 meV per atom above its competing phases of other formulas, which is within the functional's error, so it is taken as level with them, which narrows the chemical potentials' range or fixes them.", "With the Fermi level at the valence-band top, the formation energy is 0.85 eV at a charge of +1. By these runs that charge is never stable, and in a larger cell the defect may not keep it.", "With the Fermi level less than 0.44 eV below the conduction-band bottom its energy is below zero, so it would form until it had pushed the Fermi level back.", "The level (0/−1) is probably shallow, since nearly all of its depth is the correction for the cell's size. Only the nearest neighbours are listed, so longer bonds may be left out.", "The remaining notes are on the crystal's structure and ground state.", "Another structure of this formula, a measured one (COD 4328658) in space group I-4, lies 8 meV per atom below the crystal."]}, "run_times": {"this_property": ["Our DFT code, r²SCAN single point (16 atoms, 36 k-points): 27 s on 4 vCPUs (Intel Xeon).", "Our DFT code, HSE06 single point (16 atoms, 54 k-points): 2.9 min on 16 vCPUs (AMD EPYC).", "Our DFT code, r²SCAN single point with band energies (16 atoms, 64 k-points, bands at 4 k-points): 48 s on 4 vCPUs (Intel Xeon).", "Our DFT code, r²SCAN DFPT permittivity and Born charges with their ground state (16 atoms, 36 k-points): 5.3 min on 16 vCPUs (AMD EPYC).", "Our DFT code, r²SCAN DFPT Γ-point phonons with their ground state (16 atoms, 36 k-points): 75 min on 16 vCPUs (AMD EPYC).", "pydefect, finite-size charge corrections, 19 runs: 2 to 3 s each on 4 vCPUs, summing to 51 s.", "Its runs, timed or not, include those on the perfect crystal, and any on an element, but not those behind its hull of competing phases."]}}